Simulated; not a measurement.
{"formula": "LuBr3", "space_group": "R-3", "property": "orbital make-up of the electronic states", "method": {"name": "r²SCAN+rVV10, with Löwdin's projections of the states", "program": "our DFT code", "known_error": "In our tests on 61 crystals, our DFT code and VASP agreed within 0.05 eV on a centre and 1 point on a share nine times in ten, but another choice of orbitals often changes a share by 10 to 60% of itself, and typically moves a centre by 0.1 eV, or by 0.3 for an early metal's d and 0.7 for a metal's p."}, "notes": ["Our DFT code projects the states on free atoms' orbitals, made orthogonal by Löwdin's method, and our own script averages over energy, so counts and shares are approximate.", "A shell's centre is the mean energy of the middle 80% of its filled states, over all its element's atoms, and its marks are the means around their 10% and 90% points. Its count includes its share of the bonds, so a formally empty shell has one too.", "Energies are from the valence-band top, and states are counted down to −12 eV, or −17 for Lu 5d and Br 4p. A shell may have gaps between its marks, so its centre is a mean and needn't be a level. Weight in a distant band can pull a mark far out, and the centre too.", "The shares of the highest filled and the lowest empty state are means over any states that are degenerate with them. Those within 0.3 eV can differ, since a flatter band nearby can outweigh that state.", "The rest of the states lies in shells that aren't named, such as most elements' outer s, or in no orbital, as between the atoms. Most metals' empty p shells aren't projected on, so their neighbours' counts and shares take in part of that weight.", "The d shell of Lu is wide enough to take in part of the neighbours' states, so its weight in the filled states can be too high.", "r²SCAN puts Lu's filled 4f levels too high, so their centre is too shallow.", "These states are calculated without spin–orbit coupling, which would split Br 4p and Lu 4f.", "The remaining notes are on the crystal's structure and ground state.", "The gap of a halide in r²SCAN+rVV10 is typically 25 to 35% too narrow, by our tests."], "structure": {"cell": {"a": 6.89, "c": 18.944}, "sites": [["Lu", "6c", 0, 0, 0.1664], ["Br", "18f", 0.0008, 0.3493, 0.4172]], "relaxed_in": "r²SCAN+rVV10", "starting_structure": "a calculated one from the Alexandria database"}, "values": {"filled_shells": {"Lu 5d": {"electrons_per_atom": 1.8, "centre_eV": null, "lower_mark_eV": null, "upper_mark_eV": -1.0}, "Lu 4f": {"electrons_per_atom": 14.0, "centre_eV": -3.4, "lower_mark_eV": -3.4, "upper_mark_eV": -3.4}, "Br 4p": {"electrons_per_atom": 5.3, "centre_eV": -1.43, "lower_mark_eV": -2.7, "upper_mark_eV": -0.4}}, "shares_within_0.3_eV_of_the_valence_band_top_percent": {"Br 4p": 97, "Lu 5d": 1, "Lu 4f": 1, "the rest": 1}, "shares_within_0.3_eV_of_the_conduction_band_bottom_percent": {"Lu 5d": 81, "Br 4p": 12, "the rest": 7}, "shares_of_the_highest_filled_state_percent": {"Br 4p": 97, "Lu 4f": 2, "the rest": 1}, "shares_of_the_lowest_empty_state_percent": {"Lu 5d": 80, "Br 4p": 14, "the rest": 7}}, "ground_state": {"method": "r²SCAN+rVV10", "program": "our DFT code", "energy_above_hull_meV_per_atom": 0, "magnetic_order": "none"}, "notes_on_the_results": {"notes": ["Part of Lu 5d lies far down, among the s bands, which pull its lower mark down to −13.6 eV, and can pull its centre too, which comes out at −3.42 eV, so neither is given as a value."]}, "run_times": {"this_property": ["Our DFT code, r²SCAN+rVV10 single point with density of states (8 atoms, 5×5×5 k-mesh, 10×10×10 k-mesh for the density of states): 13 s on 16 vCPUs (AMD EPYC)."]}}